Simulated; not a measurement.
{"formula": "NiPtTe3", "space_group": "R-3m", "property": "relaxed structure and formation energy", "method": {"name": "r²SCAN+rVV10", "program": "our DFT code", "known_error": "On layered crystals in our tests, it missed measured formation enthalpies by 0.08 eV per atom and volumes by 1.9% on average. Its competing phases and elements may have used any of our builds. Put on one zero, their energies agreed within 0.13 meV per atom in nine of ten, but about one magnetic run in fifty ended in another state."}, "notes": ["A learned potential took the relaxation's first steps, and DFT finished it. No distortion of lower symmetry was looked for, except any that an order of spins or orbitals brings, so the crystal may be unstable against one.", "The values with spin–orbit coupling rest on a further run, with no atom moved. All the others leave it out. In our tests on six compounds, our DFT code and VASP differed by 0.01 eV per atom on average in the coupling's effect on the formation energy.", "The hull is built from a list of measured and predicted phases of these elements, in the same method. Most of those were relaxed by a learned potential and then loosely by DFT, which in a few left the potential's cell as it was.", "In our tests the cohesive energies of 22 transition metals missed by 0.4 eV per atom on average, and a compound carries its elements' errors in proportion.", "The states at the Fermi level are averaged over about 0.1 eV.", "A label such as Te1 counts that element's sites, in the structure's order.", "The formation energy is relative to ferromagnetic fcc Ni, fcc Pt and trigonal Te.", "Our list of phases has no other structure of this formula, so none was compared."], "values": {"formation_energy_eV_per_atom": -0.303, "energy_above_hull_meV_per_atom": 37, "cohesive_energy_eV_per_atom": 4.01, "band_gap_eV": 0.0, "states_at_fermi_level_per_eV_per_atom": 0.37, "unenhanced_sommerfeld_coefficient_mJ_per_K2_per_mol_of_atoms": 0.87, "density_g_per_cm3": 9.22, "volume_Å3_per_atom": 22.94, "magnetic_order": "none", "formation_energy_with_spin_orbit_eV_per_atom": -0.286, "band_gap_with_spin_orbit_eV": 0.0, "states_at_fermi_level_with_spin_orbit_per_eV_per_atom": 0.38, "dimensions_of_bonding": 2, "is_polar": false, "nearest_neighbours_Å": {"Ni–Ni": 2.51, "Ni–Te": 2.53, "Pt–Te": 2.67}, "neighbours": {"Ni": "3 Ni at 2.51 Å and 3 Te at 2.53 Å [3 more Te at 3.13 Å]", "Pt": "6 Te (3 at 2.67 and 3 at 2.69 Å) [PtTe₆ octahedron, angles 85 to 95°]", "Te1": "3 Pt at 2.69 Å", "Te2": "3 Pt at 2.67 Å", "Te3": "3 Ni at 2.53 Å"}, "shortest_distances_of_other_pairs_Å": {"Pt–Pt": 3.95}, "lowest_mixture_of_other_formulas": [{"formula": "PtTe2", "space_group": "P-3m1", "share_of_atoms": 0.6, "formation_energy_eV_per_atom": -0.427, "structure_is_from": "the Materials Project"}, {"formula": "NiTe", "space_group": "R3m", "share_of_atoms": 0.4, "formation_energy_eV_per_atom": -0.208, "structure_is_by_analogy": true}], "energy_above_that_mixture_meV_per_atom": 37}, "structure": {"cell": {"a": 3.952, "c": 50.874}, "sites": [["Ni", "6c", 0, 0, 0.1563], ["Pt", "6c", 0, 0, 0.0534], ["Te", "6c", 0, 0, 0.252], ["Te", "6c", 0, 0, 0.3594], ["Te", "6c", 0, 0, 0.4683]], "relaxed_in": "r²SCAN+rVV10", "before_relaxation": {"source": "a calculated one, made by putting other elements into a structure from the Materials Project or the Crystallography Open Database and relaxing it with the learned potential PET-OMat", "space_group": "R-3m", "cell": {"a": 3.982, "c": 52.383}, "sites": [["Ni", "6c", 0, 0, 0.1567], ["Pt", "6c", 0, 0, 0.0541], ["Te", "6c", 0, 0, 0.252], ["Te", "6c", 0, 0, 0.3605], ["Te", "6c", 0, 0, 0.4691]]}}, "notes_on_the_results": {"notes": ["Through its 3 Te, Ni shares corners with 6 Ni (Ni–Te–Ni 103°). Through its 6 Te, Pt shares edges with 6 Pt.", "The strongest bonds, judged by their lengths, form layers, and the shortest contact between those is Te–Te at 3.50 Å.", "No lower state came from starting with parallel or opposed spins."]}, "run_times": {"relaxation_and_ground_state": ["Our DFT code, r²SCAN+rVV10 single point, 8 runs (10 atoms): from 12 s (169 k-points, light settings) to 27 s (169 k-points, spin-polarised, light settings) on 4 vCPUs (AMD EPYC), summing to 2.2 min.", "Our DFT code, r²SCAN+rVV10 single point, 3 runs (20 atoms, spin-polarised, light settings): from 18 s (100 k-points) to 32 s (98 k-points) on 16 vCPUs (AMD EPYC), summing to 79 s.", "Our DFT code, r²SCAN+rVV10 relaxation, 2 runs (10 atoms): 17 s (400 k-points, 5 steps) and 20 s (196 k-points, 7 steps) on 16 vCPUs (AMD EPYC).", "Our DFT code, r²SCAN+rVV10 single point with band energies (10 atoms, 200 k-points, bands at 148 k-points): 15 s on 16 vCPUs (AMD EPYC).", "Our DFT code, r²SCAN+rVV10 single point with density of states (10 atoms, 100 k-points, 800-point k-mesh for the density of states): 10 s on 16 vCPUs (AMD EPYC).", "Our DFT code, r²SCAN+rVV10+SOC single point with density of states (10 atoms, 100 k-points, 800-point k-mesh for the density of states): 27 s on 16 vCPUs (AMD EPYC).", "Together these used 54 vCPU-minutes."]}}